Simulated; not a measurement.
{"formula": "Ba2Pt3AuSb4", "space_group": "P-4m2", "property": "Mössbauer parameters", "of": {"nucleus": "197Au"}, "method": {"name": "r²SCAN+rVV10", "program": "dft", "known_error": "Those of linear gold(I) were 11 to 38% too small, and those of square-planar gold(III) up to 1.9 mm/s off, most of all where the measured one is near zero."}, "notes": ["Spin–orbit coupling is left out, which can move the gradients at and beside Pt, Au and Sb. In our tests it moved some heavy elements' by next to nothing, and Bi's in Bi₂Se₃ by over half."], "values": {"sites": {"Au": {"isomer_shift_mm_per_s": null, "quadrupole_splitting_mm_per_s": -0.74, "Vzz_1e21_V_per_m2": -6.96, "asymmetry": 0, "Vzz_axis": "along c"}}}, "structure": {"cell": {"a": 4.795, "c": 10.625}, "sites": [["Ba", "2g", 0, 0.5, 0.2449], ["Pt", "1a", 0, 0, 0], ["Pt", "2g", 0, 0.5, 0.6166], ["Au", "1b", 0.5, 0.5, 0], ["Sb", "1c", 0.5, 0.5, 0.5], ["Sb", "1d", 0, 0, 0.5], ["Sb", "2g", 0, 0.5, 0.869]], "relaxed_in": "r²SCAN+rVV10", "starting_structure": "a calculated one from the Alexandria database"}, "ground_state": {"method": "r²SCAN+rVV10", "program": "dft", "energy_above_hull_meV_per_atom": 18, "magnetic_order": "none"}, "notes_on_the_results": {"notes": ["The parameters are for atoms at rest. Velocities are for the γ ray of 77.3 keV. The splitting has the sign of eQVzz, for the ground level's tabulated quadrupole moment Q of +547 mb (Stone, IAEA, INDC(NDS)-0833, 2021).", "At Au the isomer shift comes out as +1.89 mm/s.", "By Löwdin's projections in the DFT code, Au's d orbitals hold 9.67 electrons, and dxy + dx²−y² − (dxz + dyz)/2 − dz² is +0.01, with z along the axis of Vzz. These counts move charge from anions to cations, so they compare only between sites with like neighbours, and to about 0.03 electron. A positive imbalance makes Vzz more positive, but uneven p orbitals, which aren't counted, often outweigh it.", "The isomer shift is against a source in Pt, from the density at the nucleus by a straight line that is fitted to the measured shifts of 12 sites. It misses those by nearly a fifth of their range, so the shift isn't given as a value."]}, "run_times": {"this_property": ["r²SCAN+rVV10 single point with electric field gradients (10 atoms, 1,620 k-points): 2.5 min on 4 vCPUs (Intel Xeon).", "r²SCAN+rVV10 single point with electric field gradients on a coarser k-mesh as a check (10 atoms, 768 k-points): 93 s on 4 vCPUs (Intel Xeon).", "r²SCAN+rVV10 single point (10 atoms, 384 k-points): 47 s on 4 vCPUs (AMD EPYC).", "Together these used 19 vCPU-minutes."]}}